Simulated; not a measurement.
{"formula": "Y3SbTe2", "space_group": "Immm", "property": "Bader charges", "method": {"name": "r²SCAN+rVV10, with Bader's analysis of the density", "program": "our DFT code", "known_error": "In our tests on over 100 crystals, our DFT code's and VASP's mean charges of an element differed by 0.01 e in the median, and by about 0.3 e at most, in perchlorates, where our DFT code's match a calculation with all the electrons."}, "notes": ["A Bader charge is not an oxidation state: in a salt it's usually smaller, and in an alloy it also counts how the atoms share the space.", "Our own script averages the atoms' charges, and gives any maximum of the density on a bond between two like atoms of a non-metal or metalloid to those atoms.", "Electrons between the atoms, as in an electride, count as an atom's unless the density has a maximum there.", "The values leave out spin–orbit coupling."], "values": {"mean_charges_e": {"Y": 1.67, "Sb": -1.93, "Te": -1.54}, "mean_basin_volumes_Å3": {"Y": 17.1, "Sb": 41.8, "Te": 40.9}}, "structure": {"cell": {"a": 4.353, "b": 6.149, "c": 13.082}, "sites": [["Y", "2a", 0, 0, 0], ["Y", "4i", 0, 0, 0.3407], ["Sb", "2d", 0.5, 0, 0.5], ["Te", "4j", 0.5, 0, 0.1691]], "relaxed_in": "r²SCAN+rVV10", "starting_structure": "a calculated one from the Alexandria database"}, "ground_state": {"method": "r²SCAN+rVV10", "program": "our DFT code", "energy_above_hull_meV_per_atom": 5, "magnetic_order": "none"}, "run_times": {"this_property": ["Our DFT code, r²SCAN+rVV10 single point with Bader charges (6 atoms, 480 k-points): 21 s on 4 vCPUs (AMD EPYC)."]}}